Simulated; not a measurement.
{"formula": "Sc4AuAsSe2", "space_group": "P2/m", "property": "Bader charges", "method": {"name": "r²SCAN, with Bader's analysis of the density", "program": "our DFT code", "known_error": "In our tests on over 100 crystals, our DFT code's and VASP's mean charges of an element differed by 0.01 e in the median, and by about 0.3 e at most, in perchlorates, where our DFT code's match a calculation with all the electrons."}, "notes": ["A Bader charge is not an oxidation state: in a salt it's usually smaller, and in an alloy it also counts how the atoms share the space.", "Our own script averages the atoms' charges, and gives any maximum of the density on a bond between two like atoms of a non-metal or metalloid to those atoms.", "Electrons between the atoms, as in an electride, count as an atom's unless the density has a maximum there.", "The values leave out spin–orbit coupling."], "structure": {"cell": {"a": 6.73, "b": 3.826, "c": 6.819, "beta": 108.54}, "sites": [["Sc", "2m", 0.2567, 0, 0.7579], ["Sc", "2n", 0.2526, 0.5, 0.248], ["Au", "1a", 0, 0, 0], ["As", "1e", 0.5, 0.5, 0], ["Se", "1f", 0, 0.5, 0.5], ["Se", "1g", 0.5, 0, 0.5]], "relaxed_in": "r²SCAN", "starting_structure": "a calculated one from the Alexandria database"}, "values": {"mean_charges_e": {"Sc": 1.64, "Au": -1.82, "As": -1.8, "Se": -1.47}, "mean_basin_volumes_Å3": {"Sc": 11.3, "Au": 32.0, "As": 30.3, "Se": 29.5}}, "ground_state": {"method": "r²SCAN", "program": "our DFT code", "energy_above_hull_meV_per_atom": 76, "magnetic_order": "none"}, "run_times": {"this_property": ["Our DFT code, r²SCAN single point with Bader charges (8 atoms, 560 k-points): 11 s on 16 vCPUs (AMD EPYC)."]}}